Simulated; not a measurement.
{"formula": "DySb", "space_group": "Fm-3m", "property": "orbital make-up of the electronic states", "method": {"name": "r²SCAN+rVV10, with Löwdin's projections of the states", "program": "our DFT code", "known_error": "In our tests on 61 crystals, our DFT code and VASP agreed within 0.05 eV on a centre and 1 point on a share nine times in ten, but another choice of orbitals often changes a share by 10 to 60% of itself, and typically moves a centre by 0.1 eV, or by 0.3 for an early metal's d and 0.7 for a metal's p."}, "notes": ["Our DFT code projects the states on free atoms' orbitals, made orthogonal by Löwdin's method, and our own script averages over energy, so counts and shares are approximate.", "A shell's centre is the mean energy of the middle 80% of its filled states, over all its element's atoms, and its marks are the means around their 10% and 90% points. Its count includes its share of the bonds, so a formally empty shell has one too.", "Energies are from the Fermi level, and states are counted down to −17 eV. A shell may have gaps between its marks, so its centre is a mean and needn't be a level. Weight in a distant band can pull a mark far out, and the centre too.", "Densities of states are of both spins, and are converged to about 5%, except beside narrow peaks and in dips. Those at the Fermi level are averaged over about 0.1 eV, so beside a steep edge they take in its tail.", "The rest of the states lies in shells that aren't named, such as most elements' outer s, or in no orbital, as between the atoms. Most metals' empty p shells aren't projected on, so their neighbours' counts and shares take in part of that weight.", "The d shell of Dy is wide enough to take in part of the neighbours' states, so its weight in the filled states and at the Fermi level can be too high.", "These states are calculated without spin–orbit coupling, which would split Sb 5p.", "The remaining notes are on the crystal's structure and ground state.", "Dy is calculated as trivalent, with its 4f electrons held in the core, so their moment and levels are left out. Its PAW file is pslibrary's, regenerated with an added f projector that was set by agreement with VASP.", "The ground state's values with spin–orbit coupling are our DFT code's without it, plus the changes that VASP finds in r²SCAN, since our DFT code can't add it with our PAW files that hold 4f electrons in the core."], "values": {"filled_shells": {"Dy 5d": {"electrons_per_atom": 2.0, "centre_eV": null, "lower_mark_eV": null, "upper_mark_eV": -1.1}, "Sb 5s": {"electrons_per_atom": 1.5, "centre_eV": -9.14, "lower_mark_eV": -9.7, "upper_mark_eV": -8.3}, "Sb 5p": {"electrons_per_atom": 3.9, "centre_eV": -2.28, "lower_mark_eV": -3.7, "upper_mark_eV": -1.1}}, "states_at_the_fermi_level_per_eV_per_atom": 0.11, "mean_states_per_eV_per_atom_in_ranges_from_the_fermi_level": {"−1.5 to 0 eV": 0.38, "−0.3 to 0 eV": 0.11, "0 to 0.3 eV": 0.12, "0 to 1.5 eV": 0.26}, "shares_at_the_fermi_level_percent": {"Dy 5d": 57, "Sb 5p": 40, "the rest": 3}, "states_at_the_fermi_level_per_eV_per_atom_of_its_element": {"Dy 5d": 0.13, "Sb 5s": 0.0, "Sb 5p": 0.091}}, "structure": {"cell": {"a": 6.157}, "sites": [["Dy", "4a", 0, 0, 0], ["Sb", "4b", 0.5, 0.5, 0.5]], "relaxed_in": "r²SCAN+rVV10", "starting_structure": "a measured one from the Crystallography Open Database"}, "ground_state": {"method": "r²SCAN+rVV10", "program": "our DFT code", "energy_above_hull_meV_per_atom": 0, "magnetic_order_without_4f_moments": "none"}, "notes_on_the_results": {"notes": ["Part of Dy 5d lies far down, among the s bands, which pull its lower mark down to −7.8 eV, and can pull its centre too, which comes out at −2.60 eV, so neither is given as a value.", "Within 1.5 eV of the Fermi level the density of states, per eV and atom and averaged over about 0.1 eV, is highest (0.98) at the lower end of that range. Within 1.5 eV of the Fermi level it is lowest (0.11) at −0.20 eV."]}, "run_times": {"this_property": ["Our DFT code, r²SCAN+rVV10 single point with density of states (2 atoms, 10×10×10 k-mesh, 19×19×19 k-mesh for the density of states): 9 s on 4 vCPUs (AMD EPYC)."]}}